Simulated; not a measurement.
{"formula": "Ca3La2Au4", "space_group": "P2_1/c", "property": "Bader charges", "method": {"name": "r²SCAN, with Bader's analysis of the density", "program": "our DFT code", "known_error": "In our tests on over 100 crystals, our DFT code's and VASP's mean charges of an element differed by 0.01 e in the median, and by about 0.3 e at most, in perchlorates, where our DFT code's match a calculation with all the electrons."}, "notes": ["Sites are numbered by element in the order of the structure's list, and are given only where an element's atoms differ by 0.05 e or more.", "A Bader charge is not an oxidation state: in a salt it's usually smaller, and in an alloy it also counts how the atoms share the space.", "Our own script averages the atoms' charges, and gives any maximum of the density on a bond between two like atoms of a non-metal or metalloid to those atoms.", "Electrons between the atoms, as in an electride, count as an atom's unless the density has a maximum there.", "The values leave out spin–orbit coupling."], "structure": {"cell": {"a": 8.168, "b": 8.274, "c": 7.63, "beta": 110.06}, "sites": [["Ca", "2a", 0, 0, 0], ["Ca", "4e", 0.2515, 0.1745, 0.7575], ["La", "4e", 0.3093, 0.6742, 0.9516], ["Au", "4e", 0.0198, 0.6343, 0.1328], ["Au", "4e", 0.4235, 0.0301, 0.1547]], "relaxed_in": "r²SCAN", "starting_structure": "a calculated one from the Alexandria database"}, "values": {"mean_charges_e": {"Ca": 1.35, "La": 1.44, "Au": -1.73}, "charges_of_unlike_sites_e": {"Au1": -1.69, "Au2": -1.77}, "mean_basin_volumes_Å3": {"Ca": 14.6, "La": 25.3, "Au": 37.0}}, "ground_state": {"method": "r²SCAN", "program": "our DFT code", "energy_above_hull_meV_per_atom": 16, "magnetic_order": "none"}, "run_times": {"this_property": ["Our DFT code, r²SCAN single point with Bader charges (18 atoms, 180 k-points): 73 s on 16 vCPUs (Intel Xeon)."]}}